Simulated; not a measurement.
{"formula": "InAsO4", "space_group": "Cmcm", "property": "dielectric response", "method": {"name": "r²SCAN perturbation theory, at 0 K", "program": "dft", "known_error": "In our tests against measurements, in r²SCAN, electronic permittivities of main-group and closed-shell compounds were typically 4% too high (65 crystals), and static ones under 20 were 4% off (85, mostly measured at room temperature)."}, "notes": ["The indices and the reflectance, at normal incidence, hold well below the gap and above the vibrations, and the polarisability is by Clausius and Mossotti's relation. A single permittivity is a mean over directions, and the single index and the reflectance follow from the mean electronic permittivity. The principal indices are listed lowest first, and the birefringence is their spread.", "Tensors have x along a and y in the plane of a and b, and a Born tensor is that of the atom at its site's listed position, with a row for each direction of the field. An element's sites are numbered in the structure's order.", "The listed frequencies are harmonic, at Γ and transverse, with each degenerate set given once. Stability away from Γ wasn't calculated.", "The remaining notes are on the crystal's structure and ground state.", "The gap of an oxide of Zn, Cd, In or tetravalent Sn in r²SCAN is often half the real one."], "values": {"static_permittivity": 9.45, "electronic_permittivity": 3.42, "ionic_permittivity": 6.03, "refractive_index": 1.85, "principal_refractive_indices": [1.843, 1.851, 1.855], "birefringence": 0.012, "reflectance_below_the_gap": 0.089, "electronic_polarisability_Å3_per_formula_unit": 8.38, "static_permittivity_tensor": [[14.2, 0, 0], [0, 6.81, 0], [0, 0, 7.39]], "electronic_permittivity_tensor": [[3.44, 0, 0], [0, 3.43, 0], [0, 0, 3.4]], "born_charges_e": [{"site": "In", "mean": 3.52, "tensor": [[3.4, 0, 0], [0, 3.54, -0.63], [0, 0.54, 3.63]]}, {"site": "As", "mean": 3.64, "tensor": [[4.07, 0, 0], [0, 3.63, 0], [0, 0, 3.22]]}, {"site": "O1", "mean": -1.64, "tensor": [[-1.14, 0, 0], [0, -2.1, -0.61], [0, -0.62, -1.68]]}, {"site": "O2", "mean": -1.94, "tensor": [[-2.6, 0.77, 0], [0.8, -1.48, 0], [0, 0, -1.74]]}], "infrared_active_frequencies_cm-1": [113, 128, 154, 212, 238, 261, 336, 369, 387, 424, 492, 725, 786, 886, 887], "permittivity_that_each_adds": [2.17, 0.09, 0.57, 0.3, 0.86, 0.08, 0.16, 0.24, 0.25, 0.28, 0.31, 0.38, 0.15, 0.08, 0.11], "other_optical_frequencies_cm-1": [92, 129, 178, 186, 197, 201, 294, 352, 377, 382, 397, 402, 436, 540, 718, 769, 875, 904], "highest_polar_longitudinal_frequency_cm-1": 940}, "structure": {"cell": {"a": 5.587, "b": 8.2, "c": 6.863}, "sites": [["In", "4a", 0, 0, 0], ["As", "4c", 0, 0.3547, 0.25], ["O", "8f", 0, 0.2525, 0.0405], ["O", "8g", 0.2495, 0.9763, 0.25]], "relaxed_in": "r²SCAN", "starting_structure": "a calculated one, made by putting other elements into a structure from the Materials Project or the Crystallography Open Database and relaxing it with the learned potential PET-OMat"}, "ground_state": {"method": "r²SCAN", "program": "dft", "energy_above_hull_meV_per_atom": 0, "magnetic_order": "none"}, "notes_on_the_results": {"notes": ["Of the 6.03 that the ions add to the mean permittivity, 2.17 comes from the vibration at 113 cm⁻¹ (kinetic energy 75% O and 22% In), 0.86 from that at 238 cm⁻¹ (73% O and 24% In) and 0.57 from that at 154 cm⁻¹ (51% In, 31% As and 18% O). The polar vibrations' mean frequency, weighted by what each adds and taken over inverse squares, is 161 cm⁻¹.", "The lowest optical vibration's kinetic energy is 87% In and 13% O, and the highest one's 79% O and 21% As.", "The structure's symmetry forbids piezoelectricity."]}, "run_times": {"this_property": ["r²SCAN DFPT Γ-point phonons, permittivity and Born charges with their ground state (12 atoms, 96 k-points, further k-points of its own for the field's response): 43 s on 16 vCPUs (Intel Xeon)."]}}